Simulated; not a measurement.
{"formula": "SrEuCl2F2", "space_group": "P4mm", "property": "relaxed structure and formation energy", "method": {"name": "r²SCAN", "program": "dft", "known_error": "On oxides and halides in our tests, it missed measured formation enthalpies by 0.07 eV per atom and volumes by 1% on average. Its competing phases and elements may have used any of our builds. Put on one zero, their energies agreed within 0.13 meV per atom in nine of ten, but about one magnetic run in fifty ended in another state."}, "notes": ["A learned potential took the relaxation's first steps, and DFT finished it. No distortion of lower symmetry was looked for, except any that an order of spins or orbitals brings, so the crystal may be unstable against one.", "The hull is built from a list of measured and predicted phases of these elements, in the same method. Most of those were relaxed by a learned potential and then loosely by DFT, which in a few left the potential's cell as it was.", "A label such as Cl1 counts that element's sites, in the structure's order.", "Our list of phases has no other structure of this formula, so none was compared.", "r²SCAN can make the volume of a compound of divalent Eu 5% too small.", "r²SCAN can choose the wrong magnetic order, or give one to a crystal that really has none."], "caution": "Some of these results are doubtful; see the notes after them.", "structure": {"cell": {"a": 4.106, "c": 6.98}, "sites": [["Sr", "1a", 0, 0, 0], ["Eu", "1b", 0.5, 0.5, 0.4053], ["Cl", "1a", 0, 0, 0.5536], ["Cl", "1b", 0.5, 0.5, 0.8445], ["F", "2c", 0.5, 0, 0.2008]], "relaxed_in": "r²SCAN", "before_relaxation": {"source": "a calculated one from the Open Quantum Materials Database", "space_group": "P4mm", "cell": {"a": 4.029, "c": 6.847}, "sites": [["Sr", "1a", 0, 0, 0], ["Eu", "1b", 0.5, 0.5, 0.4026], ["Cl", "1a", 0, 0, 0.5594], ["Cl", "1b", 0.5, 0.5, 0.8461], ["F", "2c", 0.5, 0, 0.2135]]}}, "values": {"formation_energy_eV_per_atom": -3.555, "energy_above_hull_meV_per_atom": 0, "cohesive_energy_eV_per_atom": 4.94, "band_gap_eV": 1.28, "gap_is_direct": false, "least_direct_gap_eV": 1.34, "density_g_per_cm3": 4.92, "volume_Å3_per_atom": 19.61, "magnetic_order": "ferromagnetic", "kind_of_order_is_decided_in_this_method": false, "net_moment_μB_per_formula_unit": 7.0, "dimensions_of_bonding": 3, "is_polar": true, "nearest_neighbours_Å": {"Sr–F": 2.49, "Eu–F": 2.5, "Eu–Cl": 3.07}, "neighbours": {"Sr": "4 F at 2.49 Å and 5 Cl (4 at 3.10 and 1 at 3.12 Å) [1 more Cl at 3.86 Å]", "Eu": "4 F at 2.50 Å and 5 Cl (1 at 3.07 and 4 at 3.08 Å)", "Cl1": "4 Eu at 3.08 Å and 1 Sr at 3.12 Å", "Cl2": "1 Eu at 3.07 Å and 4 Sr at 3.10 Å", "F": "2 Sr at 2.49 Å and 2 Eu at 2.50 Å"}, "lowest_mixture_of_other_formulas": [{"formula": "EuClF", "space_group": "P4/nmm", "share_of_atoms": 0.5, "formation_energy_eV_per_atom": -3.501, "structure_is_from": "the Materials Project"}, {"formula": "SrClF", "space_group": "P4/nmm", "share_of_atoms": 0.5, "formation_energy_eV_per_atom": -3.609, "structure_is_from": "the Materials Project"}], "energy_above_that_mixture_meV_per_atom": 0}, "notes_on_the_results": {"notes": ["Through its 5 Cl and 4 F, Sr shares faces with 4 Sr, edges with 8 Eu, and corners with 4 Sr. Through its 5 Cl and 4 F, Eu shares faces with 4 Eu, edges with 8 Sr, and corners with 4 Eu.", "The formation energy is relative to fcc Sr (ferromagnetic in r²SCAN, unlike the real metal; the moments lower that metal by about 8 meV per Sr atom), distorted bcc Eu (antiferromagnetic in r²SCAN), Cl₂ molecules and F₂ molecules.", "The magnetic order is undecided, since the lowest states are too close to rank with confidence.", "The gap depends on the order: in r²SCAN and on the same k-points, another state, with opposed spins and no net moment, has a gap that is 0.07 eV wider.", "The band gap is indirect, from A to Γ. Both edges of the gap belong to the majority spin. The least direct gap within one spin lies at Γ. r²SCAN puts europium's filled 4f states too high, so the real gap may be much wider than r²SCAN's."]}, "run_times": {"relaxation_and_ground_state": ["The learned potential PET-OMat, first guess at the structure, which DFT may not use (6 atoms): 11 s on 4 vCPUs (AMD EPYC).", "r²SCAN single point, 11 runs (spin-polarised): from 8 s (6 atoms, 64 k-points, light settings) to 36 s (6 atoms, 392 k-points) on 4 vCPUs, summing to 3.0 min.", "r²SCAN relaxation (6 atoms, 72 k-points, spin-polarised, 6 steps): 16 s on 4 vCPUs (AMD EPYC).", "r²SCAN single point with band energies, 2 runs (6 atoms, 392 k-points, spin-polarised): 16 s (bands at 12 k-points) and 28 s (bands at 66 k-points) on 4 vCPUs (AMD EPYC).", "Together these used 17 vCPU-minutes."]}}